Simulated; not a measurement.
{"formula": "Ti2Nb", "space_group": "I4/mmm", "property": "magnetocrystalline anisotropy and orbital moments", "method": {"name": "r²SCAN with spin–orbit coupling, in the projected form, by second variation, summed by tetrahedra, without the spins' canting", "program": "dft", "known_error": "On 20 ferromagnetic metals in our tests, given their measured structures and orders, it had the measured easy direction for 16 and the anisotropy constant within a factor of two for 10, but another order can reverse its sign. r²SCAN has no unique form for spins that can tilt. On 60 random magnets with small cells, in the DFT code but with smearing, older PAW data and coarser k-meshes, the spin–orbit part in its multicollinear form, which we trust less, differed from the projected form's by a median of 21%, and had the other sign for 6."}, "notes": ["In the calculated order, spins are opposed in half of the Ti–Ti pairs at 2.91 Å and in all at 3.05 Å. The real crystal's pattern can be another.", "The anisotropy is for 0 K, and includes the dipolar energy. We haven't tested the orbital moments against measurements.", "The remaining notes are on the crystal's structure and ground state.", "r²SCAN can give a metal moments that are too large, or that the real one lacks, and can choose the wrong order."], "values": {"anisotropy_constant_MJ_per_m3": -0.23, "anisotropy_energy_meV_per_magnetic_atom": -0.038, "easy_plane_at_right_angles_to": "c", "direction_is_clear_of_the_k_point_error": true, "orbital_moments_μB": {"spins along c": {"Ti": -0.024}, "spins along a": {"Ti": -0.023}}}, "structure": {"cell": {"a": 3.354, "c": 9.462}, "sites": [["Ti", "4e", 0, 0, 0.339], ["Nb", "2a", 0, 0, 0]], "relaxed_in": "r²SCAN", "starting_structure": "a calculated one from the Open Quantum Materials Database"}, "ground_state": {"method": "r²SCAN", "program": "dft", "energy_above_hull_meV_per_atom": 65, "magnetic_order": "antiferromagnetic"}, "notes_on_the_results": {"notes": ["Spin–orbit coupling is added to the collinear state by second variation. In r²SCAN the spin moments within atomic spheres are Ti ±0.89, Nb ±0.19 μB.", "The spins lie in the plane at right angles to c. Along c they cost 0.0380 meV per magnetic atom more, so K = −0.229 MJ/m³, to within about 0.016 from the k-points and how they are summed.", "In meV per magnetic atom, the energy along a less that along c is made of −0.0396 from spin–orbit coupling in second variation with smearing, +0.0011 from removing the smearing and +0.0004 from the dipolar fields between the atoms (without a sample's shape). Half the change in each element's spin–orbit energy is Ti +0.0005, Nb −0.0396. That splits what two elements cause together equally between them, and would add up to the first part if second order were exact.", "Orbital moments are means over a site's atoms, projected on orthogonalised (Löwdin) atomic orbitals, in second variation, and positive where parallel to the atom's spin.", "The dipolar part is summed over the spin density of the run without spin–orbit coupling. It leaves out each atom's field on itself, taking an atom to be all the points that lie nearest to it.", "In its projected form, r²SCAN sees the spin density only along the direction that is being tested, so a tilt of the spins away from that direction has no exchange field. Symmetry lets the spins cant when they lie along some of these directions. The projected form leaves out the energy of that canting, which can exceed the whole anisotropy, and reverse its sign.", "The finest k-mesh has 1,944 points. The directions' energies are summed on it by tetrahedra, which have no smearing but converge more slowly with the k-mesh. The density, the spin and orbital moments and the elements' shares have a Gaussian smearing of 0.1 eV. The PAW data and the cutoff, of 396 eV, are the defaults of the DFT code."]}, "run_times": {"this_property": ["r²SCAN single point (12 atoms, 243 k-points, spin-polarised): 43 s on 4 vCPUs (Intel Xeon).", "NumPy and SciPy, dipolar sum over the spin density: 6 s on 4 vCPUs (Intel Xeon).", "r²SCAN single point with force-theorem magnetic anisotropy, continued from the converged state (12 atoms, 243 k-points, 1,944-point k-mesh for the non-self-consistent bands, spin-polarised): 4.1 min on 4 vCPUs (Intel Xeon).", "Together these used 20 vCPU-minutes."]}}